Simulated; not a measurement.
{"formula": "MgSiB", "space_group": "R3m", "property": "Bader charges", "method": {"name": "r²SCAN, with Bader's analysis of the density", "program": "our DFT code", "known_error": "In our tests on over 100 crystals, our DFT code's and VASP's mean charges of an element differed by 0.01 e in the median, and by about 0.3 e at most, in perchlorates, where our DFT code's match a calculation with all the electrons."}, "notes": ["A Bader charge is not an oxidation state: in a salt it's usually smaller, and in an alloy it also counts how the atoms share the space.", "Our own script averages the atoms' charges, and gives any maximum of the density on a bond between two like atoms of a non-metal or metalloid to those atoms.", "Electrons between the atoms, as in an electride, count as an atom's unless the density has a maximum there."], "structure": {"cell": {"a": 3.42, "c": 12.438}, "sites": [["Mg", "3a", 0, 0, 0], ["Si", "3a", 0, 0, 0.497], ["B", "3a", 0, 0, 0.7996]], "relaxed_in": "r²SCAN", "starting_structure": "a calculated one from the Alexandria database"}, "values": {"mean_charges_e": {"Mg": 1.62, "Si": 1.06, "B": -2.69}, "mean_basin_volumes_Å3": {"Mg": 6.1, "Si": 14.9, "B": 21.0}}, "ground_state": {"method": "r²SCAN", "program": "our DFT code", "energy_above_hull_meV_per_atom": 103, "magnetic_order": "none"}, "notes_on_the_results": {"notes": ["The remaining notes are on the crystal's structure and ground state.", "The crystal's relaxation began in space group Cm with 3 atoms in the primitive cell, and ended within 0.03 Å of the higher symmetry of space group R3m."]}, "run_times": {"this_property": ["Our DFT code, r²SCAN single point with Bader charges (3 atoms, 5,054 k-points): 40 s on 4 vCPUs (Intel Xeon)."]}}